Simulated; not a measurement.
{"formula": "Ag2HgSiTe2Se2", "space_group": "C2", "property": "second-order optical susceptibility", "method": {"name": "r²SCAN perturbation theory to third order, for the electrons at low frequency with the ions held, on the structure from r²SCAN+rVV10", "program": "The DFT code, with our own scripts for the figures over directions", "known_error": "The error of these figures isn't known, since our tests against measurement counted no such run."}, "notes": ["The response has local fields but no excitons, and keeps r²SCAN's own gap, which is about 0.6 eV on its k-mesh, though a mesh can miss the band edges.", "The values leave out spin–orbit coupling.", "The remaining notes are on the crystal's structure and ground state.", "r²SCAN+rVV10 puts Cu's and Ag's filled d levels too high, so such a compound's gap is typically 0.6 to 1.1 eV too narrow, and can close.", "With spin–orbit coupling a gap in r²SCAN+rVV10 is usually too narrow, so it needn't be nearer the real one than the gap without."], "caution": "Some of these results are doubtful; see the notes after them.", "structure": {"cell": {"a": 13.377, "b": 6.056, "c": 6.024, "beta": 115.11}, "sites": [["Ag", "4c", 0.2454, 0, 0.292], ["Hg", "2a", 0, 0.609, 0], ["Si", "2b", 0, 0.0854, 0.5], ["Te", "4c", 0.1346, 0.8299, 0.8264], ["Se", "4c", 0.1062, 0.2772, 0.3553]], "relaxed_in": "r²SCAN+rVV10", "starting_structure": "a calculated one from the Open Quantum Materials Database"}, "values": {"powder_d_pm_per_V": null, "largest_d_with_pump_and_harmonic_polarised_alike_pm_per_V": null}, "ground_state": {"method": "r²SCAN+rVV10", "program": "dft", "energy_above_hull_meV_per_atom": 67, "magnetic_order": "none"}, "notes_on_the_results": {"notes": ["This run failed a check, so its figures are only in these notes, as calculated, and aren't given as values. In r²SCAN+rVV10 the least direct gap is only 0.58 eV, under our limit of 0.7 eV, below which a response of third order depends strongly on the gap, and may not be converged.", "d = χ⁽²⁾/2 in pm/V, with x along a, y along b and z normal to both: d₂₃ = −242, d₂₂ = −216, d₁₄ = −93.9, d₁₆ = −87.4, and symmetry gives the rest.", "Kurtz and Perry's root mean square over orientations, as for a powder, is 232 pm/V. With the pump and its harmonic polarised alike, d reaches 382 pm/V, at θ = 48° from z and φ = 65° from x.", "The electrons' refractive index at low frequency is 3.096 for light polarised at θ = 89° from z and φ = 180° from x; 3.160 at θ = 1° from z and φ = 0° from x; 3.181 along b (x lies along a, and z is normal to a and b). Miller's ratio, the powder's d over the cube of the mean susceptibility of 8.90, is 0.330 pm/V. The run bounds its own numerical error at 0.49 pm/V in an entry of d."]}, "run_times": {"this_property": ["r²SCAN DFPT Raman tensors and χ⁽²⁾ with their ground state (8 atoms, 4×4×4 k-mesh, 7×7×7 k-mesh for the density and further k-points of its own for the field's response): 21 min on 16 vCPUs (AMD EPYC)."]}}